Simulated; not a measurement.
{"formula": "SrPd3Zn9", "space_group": "C2/m", "property": "plasma frequency and Fermi velocity", "method": {"name": "r²SCAN", "program": "The DFT code and BoltzTraP2 26.3.1", "known_error": "In our tests on 28 metals, its plasma frequencies missed the measured ones by 13% in the median and were mostly too high, most of all in the magnets Fe and FeSn, at 1.7 and 2.6 times the measured."}, "notes": ["BoltzTraP2 interpolated the bands from 6560 irreducible k-points. The sums over the Fermi surface are at 300 K, without spin–orbit coupling. The plasma frequency is Drude's, unscreened. All electrons are taken to have one mean free path λ, which isn't calculated. Correlations that make electrons heavier are left out."], "structure": {"cell": {"a": 5.298, "b": 12.513, "c": 6.788, "beta": 111.04}, "sites": [["Sr", "2a", 0, 0, 0], ["Pd", "2c", 0, 0, 0.5], ["Pd", "4e", 0.25, 0.25, 0], ["Zn", "2d", 0, 0.5, 0.5], ["Zn", "8j", 0.1078, 0.386, 0.2283], ["Zn", "8j", 0.1518, 0.1797, 0.3479]], "relaxed_in": "r²SCAN", "starting_structure": "a calculated one from the Alexandria database"}, "values": {"plasma_frequency_eV": 4.92, "rms_fermi_velocity_1e5_m_per_s": 6.34, "resistivity_times_mean_free_path_1e-16_ohm_m2": 14.3, "lowest_plasma_frequency_eV": 4.36, "highest_plasma_frequency_eV": 5.49, "resistivity_times_mean_free_path_along_best_axis_1e-16_ohm_m2": 11.9, "resistivity_times_mean_free_path_along_worst_axis_1e-16_ohm_m2": 16.5}, "ground_state": {"method": "r²SCAN", "program": "dft", "energy_above_hull_meV_per_atom": 56, "magnetic_order": "none"}, "notes_on_the_results": {"notes": ["The plasma frequency is 5.49 eV at 2° from c, 4.84 along b and 4.36 at 2° from the normal to the bc plane, with a root mean square of 4.92. On their own k-mesh, these sums have 0.37 states per eV and atom at the Fermi level.", "The resistivity times λ is 11.9 × 10⁻¹⁶ Ω m² at 10° from c, 15.3 along b and 16.5 at 10° from the normal to the bc plane, with a harmonic mean of 14.3."]}, "run_times": {"this_property": ["r²SCAN single point with band energies, 14 runs (13 atoms, 240 k-points): from 13 s (bands at 320 k-points) to 46 s (bands at 1,312 k-points) on 16 vCPUs, summing to 7.5 min.", "BoltzTraP2, band interpolation and Boltzmann transport, 4 runs (13 atoms, 7 bands): from 7 s (125 irreducible k-points) to 25 s (2,191 irreducible k-points) on 4 vCPUs (AMD EPYC), summing to 47 s.", "BoltzTraP2, band interpolation and Boltzmann transport (13 atoms, 7 bands, 6,560 irreducible k-points): 2.5 min on 32 vCPUs (AMD EPYC).", "Together these used 3.4 vCPU-hours."]}}